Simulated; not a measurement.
{"formula": "Ta4RhC2", "space_group": "Cmcm", "property": "optical response and colour of a metal", "method": {"name": "r²SCAN", "program": "dft", "known_error": "In our tests on 21 metals, its reflectance near 633 nm missed the measured one by 4 percentage points in the median, but by 19 to 28 in copper, TiN and AuAl₂, and in an earlier test by 38 in VN."}, "notes": ["The spectrum is that of independent particles, without local fields or spin–orbit coupling. The free electrons' damping isn't calculated, but taken as 0.1 eV. The transitions between bands are smeared by 0.1 eV, and their lifetimes, which would smooth peaks and dips, are left out.", "A reflectance is a flat surface's at normal incidence, and the colour is that of its mirror reflection in daylight. They and ε are means over polarisations. The film is free-standing and has that mean ε, and the sunlight is AM1.5G. The sphere is far smaller than the wavelength, and a value for a range is a mean over photon energy.", "The lowest plasmon is taken as the first energy at which ε₁ rises through zero with an ε₂ under 2, or under 5 if that zero is sharp. The strongest peak of energy loss can lie far higher. Over 8 eV ε₁ often grazes zero, so the plasmon can be many eV wide, and another zero could have counted. Its energy hasn't been tested against measurement."], "structure": {"cell": {"a": 3.176, "b": 10.736, "c": 11.317}, "sites": [["Ta", "4a", 0, 0, 0], ["Ta", "4c", 0, 0.4176, 0.25], ["Ta", "8f", 0, 0.2646, 0.6068], ["Rh", "4c", 0, 0.1073, 0.25], ["C", "8f", 0, 0.3658, 0.0611]], "relaxed_in": "r²SCAN", "starting_structure": "a calculated one from the Alexandria database"}, "values": {"unscreened_plasma_energy_of_free_electrons_eV": 3.52, "least_unscreened_plasma_energy_over_polarisations_eV": 2.63, "polarisation_of_plasmon_and_onset": "along a", "lowest_plasmon_eV": 21.98, "interband_onset_eV": null, "reflectance_percent": {"450 nm": 47, "550 nm": 53, "633 nm": 57, "650 nm": 57}, "permittivity_at_633_nm": {"ε1": 1.0, "ε2": 24}, "interband_ε2": {"0.5 eV": 80, "0.75 eV": 57, "1 eV": 48, "1.25 eV": 30, "1.5 eV": 26, "2 eV": 23, "3 eV": 14, "5 eV": 13}, "colour_CIELAB": {"L*": 78, "a*": 1, "b*": 5, "C*": 5}, "sunlight_absorbed_by_an_opaque_piece_percent": 41, "daylight_through_a_10_nm_film_percent": 22, "width_of_hyperbolic_range_eV": 0.0, "absorption_of_a_small_sphere_in_water_um2_per_um3": {"400 to 700 nm": 14, "700 to 1350 nm": 4.2}, "mean_interband_ε2_from_800_to_2500_nm": 45}, "ground_state": {"method": "r²SCAN", "program": "dft", "energy_above_hull_meV_per_atom": 74, "magnetic_order": "none"}, "notes_on_the_results": {"notes": ["The free electrons' plasma energy is 3.52 eV (4.6 along a, 3.1 along b and 2.6 along c). The plasmon is given for light polarised along a, where the crystal conducts best. That polarisation's ε₁ first rises through zero at 2.31 eV, but with an ε₂ of 15 that is too damped to count as a plasmon. The lowest zero that is sharp, or has little loss, is the plasmon at 21.98 eV.", "For light polarised along a, the ε₂ of the transitions between bands is already over 1 at 0.3 eV, the lowest energy that is looked at, so no onset is given. A clear window, in which it stays under 1 just above the plasmon, is looked for only where the plasmon lies under 5 eV.", "At 633 nm, by axis, ε is −3.2 + 16i along a, −0.71 + 24i along b and 6.9 + 32i along c. Depending on the polarisation, it reflects 54% along a, 57% along b and 58% along c, a contrast of 4 points.", "The absorption of a small sphere of it in water has no strong, clear peak between 0.5 and 5 eV, but rises to 37 μm² per μm³ by 5 eV. The sphere's plasmon needs ε₁ near −3.5 and a small ε₂.", "From 0.41 eV to 2.83 eV, ε₁ is negative for one polarisation and positive for another, and that is the widest of several such stretches. But to count as hyperbolic it has to be larger in size than ε₂ in both, and no such range is 0.05 eV wide. Within that stretch it comes nearest at 1.31 eV, where ε is −23 + 29i along a, −7.2 + 33i along b and 19 + 23i along c."]}, "run_times": {"this_property": ["r²SCAN single point with independent-particle optics (14 atoms, 324 k-points, 190 bands, k·p interpolation between the k-points): 3.3 min on 4 vCPUs (AMD EPYC)."]}}